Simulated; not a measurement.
{"material": "amorphous SiO₂/largely crystalline HfO₂ with an oxide layer of 75% Tl and 25% La", "family": "dipole layers between amorphous silica and largely crystalline hafnia", "design": {"dopant": "Tl", "codopant": "La", "share": 25}, "added_cations_1e14_per_cm2": {"La": 1.81, "Tl": 5.44}, "method": "Learned potentials made this structure. NEP89 quenched the two films, and PET-MAD relaxed them, and then, with every mass set to 25 u, melted the middle of the stack at 5000 K, held it at 3200 K for 4.5 ps, cooled it to 1400 K in 9 ps and then to 100 K, and relaxed it. r²SCAN at 500 eV (PAW, Γ point, dipole correction) then relaxed it for up to 12 steps, towards 0.12 eV/Å. Atoms tagged 0 stayed where the potentials put them, and those tagged 2 moved as one body. The undoped stacks' and crystalline oxides' values were calculated beforehand in the DFT code, with the same PAW files. A threshold shift is the vacuum step of a blank, which is the same stack with a layer of HfO₂, less this stack's.", "check_against_measurements": "This method missed its check: for six elements, differences between mean shifts were 0.32 V off, where 0.25 was allowed and predicting no change gives 0.44. That supports a large change's direction, and not its size. The other quantities are unchecked. No measured shift was compared for Tl.", "limits": "There is no silicon channel, gate metal or fixed charge, and the layer was put at the interface by hand. The potentials have no explicit long-range electrostatics. PET-MAD's energies favour large dipoles more than r²SCAN's do, so it probably exaggerates differences between layers. The slab's free faces can set its gap. The melt's height is fixed by an assumed volume for each oxide, which the added thickness mostly repeats.", "note": "This is one small glass. Its step scatters from glass to glass by 0.6 to 1.2 V, depending on the layer, so only the mean of many is a prediction. A state's shares are as the DFT code divides it among the atoms, and another division would give other shares.", "zero_of_the_shifts": "The blank only adds HfO₂ to HfO₂, which should shift nothing, yet its vacuum step lies 0.26 ± 0.05 V from that of the stack with no layer, for an unknown cause. So the zero of these shifts is unsure by about that much, and those from the blank were mostly more negative than the measured ones.", "threshold_shift_of_all_cells_V": {"mean": -1.09, "standard_error": 0.087, "cells": 125, "mean_from_the_stack_with_no_layer": -0.82}, "r2SCAN": {"vacuum_step_hafnia_less_silica_eV": -0.872, "slab_gap_eV": 3.629, "highest_filled_state_shares": {"O": 0.61, "Si": 0.02, "Hf": 0.02, "Tl": 0.34, "La": 0.01}, "lowest_empty_state_shares": {"O": 0.35, "Si": 0.02, "Hf": 0.11, "Tl": 0.51, "La": 0.02}, "threshold_shift_V": -0.127, "largest_force_left_eV_per_angstrom": 0.116, "dopants": {"La": {"effective_coordination_number": 6.41, "oxygen_bond_angstrom": 2.471, "share_of_its_oxygens_on_Si": 0.67, "share_of_its_oxygens_on_Hf": 0.5}, "Tl": {"effective_coordination_number": 3.0, "oxygen_bond_angstrom": 2.561, "share_of_its_oxygens_on_Si": 0.53, "share_of_its_oxygens_on_Hf": 0.53}}, "Si_O_Si_bridges": 43, "oxygens_on_one_Si": 10, "O_O_bonds": 0}, "structure_from_the_learned_potentials": {"cell_angstrom": [10.5, 10.5, 30.0], "elements": "O O Si Si Si Si O Si O O O Si O O O O O O O O Si Si Si Si O O O O O O O Si O O O O O O Si O Si O O O Si Si Si Si O O Si Si Si O O O Si O O O O O O Si Si Si O O O O O O Hf O O O Hf O Hf O O Hf Hf O Hf O O O O Hf O Hf Hf O O O O O O O O O O O O O O O O Hf O O Hf Hf O Hf O O O O Hf Hf Hf O Hf Hf Hf Hf O O O O O O Hf O O O O Hf Hf O O Hf O Tl Tl Tl O Tl Tl Tl O O La O La O", "tags": "01000011111001110101001001000010001001101101101111101111101100010011000011211122222122212221112211222121211111121222211212121221121122211211212111111111111111", "positions_angstrom": [[1.488, 1.186, 7.273], [3.622, 1.418, 10.262], [5.208, 3.607, 6.617], [2.001, 6.512, 8.838], [0.108, 1.765, 7.967], [2.524, 10.424, 7.047], [10.45, 3.581, 11.656], [7.993, 1.078, 12.37], [3.281, 3.563, 11.718], [3.552, 6.056, 12.773], [7.442, 2.611, 12.643], [10.142, 4.735, 8.267], [2.964, 9.984, 8.566], [9.322, 7.288, 9.495], [4.794, 9.561, 10.518], [8.355, 0.267, 13.684], [0.076, 7.246, 5.473], [7.631, 5.763, 15.409], [6.92, 10.474, 6.485], [5.751, 8.966, 13.03], [5.449, 0.636, 6.819], [6.545, 5.991, 6.758], [4.029, 1.568, 14.488], [3.738, 6.014, 6.482], [5.057, 3.62, 8.233], [6.628, 3.752, 10.243], [7.717, 6.801, 6.003], [5.443, 2.107, 6.14], [2.614, 6.814, 5.649], [1.752, 9.341, 6.115], [1.665, 7.335, 10.229], [5.653, 4.68, 9.296], [9.348, 0.839, 7.458], [1.266, 7.563, 7.842], [7.222, 8.386, 10.919], [9.539, 5.99, 7.447], [3.376, 6.123, 8.067], [7.876, 2.066, 16.004], [9.589, 4.84, 11.164], [9.103, 8.836, 6.588], [7.13, 1.801, 17.402], [0.33, 1.852, 9.54], [10.342, 3.314, 7.487], [9.324, 1.226, 11.474], [6.951, 3.901, 11.809], [9.23, 7.217, 6.402], [3.057, 1.969, 11.682], [6.087, 9.438, 11.543], [4.619, 5.338, 10.361], [9.241, 4.541, 9.607], [0.141, 2.052, 11.126], [4.172, 0.146, 9.444], [4.171, 4.919, 11.913], [8.172, 4.976, 11.969], [10.33, 6.23, 11.604], [9.898, 8.96, 10.966], [0.062, 7.486, 10.584], [7.96, 9.428, 8.682], [1.492, 1.554, 11.823], [6.842, 0.387, 11.464], [6.523, 4.466, 6.191], [3.907, 4.44, 6.054], [3.986, 0.092, 6.3], [8.51, 8.632, 9.98], [1.427, 7.761, 6.225], [8.323, 10.082, 7.256], [5.651, 4.45, 12.612], [3.865, 3.17, 14.828], [5.176, 6.732, 6.292], [1.083, 5.178, 8.878], [6.45, 5.825, 8.409], [5.37, 0.556, 8.439], [7.425, 1.071, 20.354], [3.796, 5.537, 18.903], [7.518, 4.142, 22.704], [0.561, 0.176, 18.77], [5.6, 9.364, 18.598], [9.315, 5.541, 20.845], [7.519, 7.923, 24.083], [0.523, 6.676, 22.502], [4.018, 4.148, 22.714], [5.769, 5.258, 22.988], [4.016, 7.926, 24.089], [6.0, 2.965, 17.503], [5.769, 0.014, 22.996], [0.518, 4.147, 22.714], [9.268, 1.377, 24.476], [3.948, 0.169, 18.856], [2.267, 1.382, 24.483], [4.018, 2.678, 24.107], [5.768, 1.379, 24.474], [0.442, 6.899, 20.32], [7.754, 6.731, 20.267], [0.616, 3.082, 19.692], [2.268, 9.074, 24.52], [2.268, 3.826, 24.527], [5.906, 7.827, 20.002], [6.262, 0.423, 17.381], [9.265, 3.822, 24.525], [0.521, 9.401, 22.704], [4.011, 1.428, 22.52], [5.608, 5.411, 20.834], [2.267, 6.631, 24.467], [3.789, 8.191, 18.629], [7.517, 1.424, 22.518], [8.154, 1.93, 18.673], [0.743, 5.685, 18.684], [5.956, 2.562, 20.213], [5.972, 8.276, 16.907], [5.45, 4.26, 18.985], [8.356, 7.382, 18.276], [4.006, 6.677, 22.503], [9.34, 9.173, 18.435], [0.52, 7.924, 24.088], [5.77, 9.07, 24.515], [2.268, 0.02, 23.001], [7.518, 9.397, 22.697], [9.311, 8.085, 20.467], [7.556, 9.85, 19.272], [4.017, 9.401, 22.704], [2.243, 9.383, 19.213], [0.518, 2.677, 24.108], [4.208, 1.449, 20.388], [9.27, 6.627, 24.456], [0.488, 1.316, 20.38], [9.268, 5.258, 22.988], [2.268, 5.264, 22.992], [4.092, 6.906, 20.356], [5.687, 0.079, 20.858], [5.771, 3.824, 24.526], [3.094, 0.747, 15.506], [2.286, 0.41, 20.819], [5.766, 6.63, 24.454], [0.52, 1.429, 22.521], [7.518, 2.675, 24.104], [2.198, 5.448, 20.924], [9.276, 0.505, 20.922], [9.267, 9.067, 24.513], [0.701, 8.216, 18.631], [6.943, 6.507, 17.061], [9.27, 0.014, 22.997], [2.273, 8.049, 20.695], [7.517, 6.67, 22.5], [2.056, 4.389, 19.29], [3.602, 3.021, 19.355], [10.106, 0.948, 15.403], [3.165, 8.349, 12.982], [2.385, 2.549, 16.663], [8.923, 9.65, 16.591], [8.346, 7.217, 13.568], [3.33, 6.671, 16.496], [9.47, 4.178, 17.625], [5.35, 5.309, 16.935], [7.206, 5.295, 18.795], [6.14, 3.729, 15.151], [5.624, 1.342, 14.654], [6.796, 9.978, 15.202], [3.77, 1.219, 12.902]]}, "structure_after_r2SCAN": {"cell_angstrom": [10.5, 10.5, 30.0], "elements": "O O Si Si Si Si O Si O O O Si O O O O O O O O Si Si Si Si O O O O O O O Si O O O O O O Si O Si O O O Si Si Si Si O O Si Si Si O O O Si O O O O O O Si Si Si O O O O O O Hf O O O Hf O Hf O O Hf Hf O Hf O O O O Hf O Hf Hf O O O O O O O O O O O O O O O O Hf O O Hf Hf O Hf O O O O Hf Hf Hf O Hf Hf Hf Hf O O O O O O Hf O O O O Hf Hf O O Hf O Tl Tl Tl O Tl Tl Tl O O La O La O", "tags": "01000011111001110101001001000010001001101101101111101111101100010011000011211122222122212221112211222121211111121222211212121221121122211211212111111111111111", "positions_angstrom": [[1.488, 1.186, 7.273], [3.61, 1.443, 10.208], [5.208, 3.607, 6.617], [2.001, 6.512, 8.838], [0.108, 1.765, 7.967], [2.524, 10.424, 7.047], [10.417, 3.566, 11.641], [7.925, 1.03, 12.445], [3.226, 3.58, 11.666], [3.492, 6.084, 12.698], [7.32, 2.554, 12.682], [10.142, 4.735, 8.267], [2.964, 9.984, 8.566], [9.299, 7.277, 9.481], [4.767, 9.556, 10.519], [8.173, 0.21, 13.776], [0.076, 7.246, 5.473], [7.296, 5.675, 15.482], [6.92, 10.474, 6.485], [5.699, 8.909, 13.01], [5.449, 0.636, 6.819], [6.545, 5.991, 6.758], [3.776, 1.512, 14.438], [3.738, 6.014, 6.482], [5.057, 3.62, 8.233], [6.602, 3.736, 10.259], [7.717, 6.801, 6.003], [5.443, 2.107, 6.14], [2.614, 6.814, 5.649], [1.752, 9.341, 6.115], [1.633, 7.328, 10.229], [5.653, 4.68, 9.296], [9.348, 0.839, 7.458], [1.266, 7.563, 7.842], [7.18, 8.341, 10.89], [9.539, 5.99, 7.447], [3.376, 6.123, 8.067], [7.563, 1.82, 16.096], [9.541, 4.822, 11.166], [9.103, 8.836, 6.588], [6.788, 1.611, 17.49], [0.214, 1.808, 9.555], [10.342, 3.314, 7.487], [9.307, 1.207, 11.626], [6.887, 3.862, 11.839], [9.23, 7.217, 6.402], [3.028, 1.983, 11.621], [6.063, 9.397, 11.535], [4.612, 5.346, 10.345], [9.224, 4.55, 9.6], [0.087, 2.023, 11.149], [4.172, 0.146, 9.444], [4.129, 4.924, 11.884], [8.134, 4.912, 11.995], [10.276, 6.215, 11.596], [9.86, 8.948, 10.965], [0.026, 7.473, 10.584], [7.96, 9.428, 8.682], [1.474, 1.546, 11.778], [6.843, 0.33, 11.461], [6.523, 4.466, 6.191], [3.907, 4.44, 6.054], [3.986, 0.092, 6.3], [8.483, 8.614, 9.979], [1.427, 7.761, 6.225], [8.323, 10.082, 7.256], [5.581, 4.432, 12.616], [3.662, 3.124, 14.764], [5.176, 6.732, 6.292], [1.083, 5.178, 8.878], [6.45, 5.825, 8.409], [5.37, 0.556, 8.439], [7.002, 0.863, 20.432], [3.397, 5.358, 18.936], [7.086, 3.949, 22.77], [0.134, -0.018, 18.839], [5.182, 9.185, 18.649], [8.889, 5.348, 20.903], [7.087, 7.73, 24.149], [0.092, 6.484, 22.567], [3.587, 3.955, 22.779], [5.337, 5.066, 23.053], [3.585, 7.733, 24.154], [5.707, 2.817, 17.555], [5.337, -0.178, 23.061], [0.087, 3.954, 22.779], [8.836, 1.184, 24.541], [3.53, -0.015, 18.913], [1.836, 1.189, 24.549], [3.586, 2.485, 24.173], [5.337, 1.186, 24.539], [0.03, 6.699, 20.392], [7.344, 6.568, 20.342], [0.247, 2.884, 19.744], [1.837, 8.882, 24.586], [1.837, 3.634, 24.592], [5.483, 7.629, 20.053], [5.886, 0.256, 17.472], [8.833, 3.63, 24.591], [0.09, 9.208, 22.769], [3.579, 1.236, 22.586], [5.16, 5.203, 20.898], [1.835, 6.439, 24.532], [3.369, 8.001, 18.692], [7.085, 1.232, 22.584], [7.797, 1.699, 18.772], [0.337, 5.492, 18.755], [5.541, 2.353, 20.242], [5.582, 8.123, 16.939], [5.058, 4.072, 19.043], [7.976, 7.2, 18.358], [3.575, 6.484, 22.568], [8.94, 9.002, 18.548], [0.089, 7.732, 24.154], [5.339, 8.877, 24.581], [1.837, -0.173, 23.066], [7.087, 9.204, 22.762], [8.904, 7.901, 20.562], [7.127, 9.631, 19.359], [3.585, 9.209, 22.769], [1.825, 9.183, 19.291], [0.086, 2.484, 24.173], [3.782, 1.261, 20.443], [8.838, 6.434, 24.521], [0.064, 1.127, 20.442], [8.837, 5.065, 23.053], [1.836, 5.072, 23.058], [3.673, 6.705, 20.414], [5.25, -0.11, 20.922], [5.34, 3.631, 24.592], [2.657, 0.752, 15.3], [1.857, 0.217, 20.878], [5.335, 6.437, 24.519], [0.088, 1.236, 22.586], [7.087, 2.482, 24.169], [1.79, 5.251, 20.98], [8.858, 0.296, 20.986], [8.835, 8.875, 24.579], [0.282, 8.018, 18.727], [6.556, 6.367, 17.129], [8.838, -0.179, 23.062], [1.862, 7.861, 20.776], [7.085, 6.478, 22.565], [1.673, 4.208, 19.336], [3.201, 2.828, 19.384], [9.844, 0.755, 15.628], [3.097, 8.367, 12.947], [2.049, 2.56, 16.529], [8.563, 9.453, 16.682], [8.178, 7.092, 13.666], [2.991, 6.51, 16.532], [9.043, 4.047, 17.812], [5.0, 5.132, 16.973], [6.794, 5.138, 18.876], [5.914, 3.585, 15.219], [5.322, 1.2, 14.794], [6.558, 9.868, 15.268], [3.757, 1.222, 12.819]]}, "run_times": ["melt and quench of 2 cells with the learned potential PET-MAD, 64 runs (158 atoms): 2,806 to 4,915 s each on 4 vCPUs (AMD EPYC, Intel Xeon).", "r²SCAN relaxation, 125 runs (158 atoms): 82 to 870 s each on 16 vCPUs (AMD EPYC, Intel Xeon).", "HSE06 single point, 4 runs (158 atoms): 416 to 994 s each on 16 vCPUs (AMD EPYC, Intel Xeon)."]}